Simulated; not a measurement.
{"formula": "Na2AgP2O7", "space_group": "C2/c", "property": "band gap", "method": {"name": "HSE06, without phonons or spin–orbit coupling", "program": "dft", "known_error": "We have no test on such magnets, and in our tests on 44 magnetic insulators of 3d metals HSE06 missed the measured gap by 0.7 eV on average."}, "notes": ["Coordinates of k are in the reciprocal axes of the conventional cell.", "The remaining notes are on the crystal's structure and ground state.", "r²SCAN can choose the wrong magnetic order, or give one to a crystal that really has none."], "structure": {"cell": {"a": 14.613, "b": 5.889, "c": 8.192, "beta": 114.56}, "sites": [["Na", "8f", 0.2327, 0.1319, 0.3021], ["Ag", "4a", 0, 0, 0], ["P", "8f", 0.1085, 0.3543, 0.8491], ["O", "4e", 0, 0.5246, 0.25], ["O", "8f", 0.1096, 0.2425, 0.0188], ["O", "8f", 0.1181, 0.1783, 0.7178], ["O", "8f", 0.1874, 0.4652, 0.3945]], "relaxed_in": "r²SCAN", "starting_structure": "a calculated one from the Open Quantum Materials Database"}, "values": {"band_gap_eV": 2.34, "gap_type": "direct", "valence_top_at": "zone-boundary point k = (0.5, 0.5, −0.5)", "conduction_bottom_at": "zone-boundary point k = (0.5, 0.5, −0.5)", "least_direct_gap_eV": 2.34, "sizes_of_the_largest_moments_within_atomic_spheres_μB": {"Ag": 0.53}}, "ground_state": {"method": "r²SCAN", "program": "dft", "energy_above_hull_meV_per_atom": 0, "band_gap_eV": 0.96, "magnetic_order": "antiferromagnetic"}, "notes_on_the_results": {"notes": ["The valence bands are as high at a point near k = (0.03, 0.07, 0.27), to within 0.01 eV.", "The conduction bands are as low at the zone-boundary point k = (1, 0, −0.5), to within 0.01 eV."]}, "run_times": {"this_property": ["HSE06 single point with band energies (24 atoms, 30 k-points, bands at 7 k-points, spin-polarised): 2.4 min on 16 vCPUs (Intel Xeon)."]}}